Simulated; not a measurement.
{"formula": "KV3Si2O9", "space_group": "P6_3/mmc", "property": "magnetic ground state among collinear orders", "method": {"name": "r²SCAN+U (U = 1 eV on V)", "program": "dft", "known_error": "On oxides and halides with a U in our tests, it told rightly whether a magnet has a net moment or is an antiferromagnet in 158 of 184, missed measured ordered moments by 0.3 μB on average, and gave an order to 10 of 11 that really have none. Its competing phases and elements may have used any of our builds. Put on one zero, their energies agreed within 0.13 meV per atom in nine of ten, but about one magnetic run in fifty ended in another state."}, "notes": ["The moments are spins alone, and a site's is that within a sphere whose radius is about 0.4 of its atom's shortest bond.", "In our tests on oxides, the gap in r²SCAN with a U missed measured ones by 0.5 eV on average, and was about as often too wide as too narrow."], "caution": "Some of these results are doubtful; see the notes after them.", "structure": {"cell": {"a": 5.774, "c": 13.163}, "sites": [["K", "2c", "1/3", "2/3", 0.25], ["V", "6g", 0.5, 0, 0], ["Si", "4e", 0, 0, 0.1263], ["O", "2b", 0, 0, 0.25], ["O", "4f", "1/3", "2/3", 0.572], ["O", "12k", 0.1566, 0.3132, 0.0886]], "relaxed_in": "r²SCAN+U (U = 1 eV on V)", "starting_structure": "a guess, made by putting other elements into another crystal's structure, and relaxing or resizing it with learned potentials"}, "values": {"magnetic_order": "antiferromagnetic", "kind_of_order_is_decided_in_this_method": true, "net_moment_μB_per_formula_unit": 0.0, "site_moments_μB": {"V": [1.47, -1.47]}, "list_of_orders": [{"order": "the ground state's order (spins opposed in 1/3 of the V–V pairs at 2.89 Å, 2/3 at 5.01 Å and all at 6.58 Å)", "energy_meV_per_magnetic_atom": -2.9}, {"order": "parallel spins", "energy_meV_per_magnetic_atom": 0}, {"order": "spins opposed in none of the V–V pairs at 2.89 Å, none at 5.01 Å and half at 6.58 Å", "energy_meV_per_magnetic_atom": 0.0}, {"order": "spins opposed in none of the V–V pairs at 2.89 Å, none at 5.01 Å and all at 6.58 Å", "energy_meV_per_magnetic_atom": 0.0}]}, "ground_state": {"method": "r²SCAN+U", "program": "dft", "energy_above_hull_meV_per_atom": 0}, "notes_on_the_results": {"notes": ["By their coarse meshes of k-points, the list's energies can be several meV off.", "Spins are opposed in 1/3 of the V–V pairs at 2.89 Å. The spins form (102) layers 2.0 Å apart, two up and two down.", "This is the lowest state found from 13 collinear starts. The list's distances and energies, per V, are from rougher runs with fewer k-points, on the structure relaxed from parallel spins. With the two compared states relaxed and with the full k-points, this state lies 4.6 meV per V below parallel spins. The list leaves out further states, from +1.0 up.", "In its magnetic order, a distortion shifts atoms by up to 0.02 Å, which is averaged out in the structure that is given.", "The electrons with a U may settle in several states, and this is the lowest that a search found in this cell."]}}